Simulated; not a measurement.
{"formula": "Cs3LaI6", "space_group": "P4_2/m", "property": "electric field gradients and quadrupole couplings", "method": {"name": "r²SCAN+rVV10", "program": "dft", "known_error": "In our tests on 74 crystals, 83 quadrupole couplings of various elements lay typically 10% from the measured ones, and within 25% four times in five, though small ones can be far off."}, "notes": ["The gradients are for atoms at rest. Vzz is the tensor's principal value of largest size. A coupling is the size of eQVzz/h, for the isotope's tabulated quadrupole moment Q (Stone, IAEA, INDC(NDS)-0833, 2021). A site's number counts its element's sites in the structure's order.", "Spin–orbit coupling is left out, which can move the gradients at and beside I. In our tests it moved some heavy elements' by next to nothing, and Bi's in Bi₂Se₃ by over half.", "The remaining notes are on the crystal's structure and ground state.", "The gap of a halide in r²SCAN+rVV10 is typically 25 to 35% too narrow, by our tests.", "With spin–orbit coupling a gap in r²SCAN+rVV10 is usually too narrow, so it needn't be nearer the real one than the gap without."], "caution": "The crystal's structure or ground state is in some doubt; see the notes after the results.", "structure": {"cell": {"a": 10.542, "c": 8.645}, "sites": [["Cs", "2a", 0, 0, 0], ["Cs", "4j", 0.4062, 0.2314, 0], ["La", "2c", 0, 0.5, 0], ["I", "4j", 0.2891, 0.5748, 0], ["I", "8k", 0.0675, 0.2965, 0.2557]], "relaxed_in": "r²SCAN+rVV10", "starting_structure": "a calculated one from the Materials Project"}, "values": {"sites": {"Cs1": {"Vzz_1e21_V_per_m2": 3.83, "asymmetry": 0.51, "isotope": "133Cs", "quadrupole_coupling_size_MHz": 0.318, "highest_NQR_line_MHz": 0.066}, "Cs2": {"Vzz_1e21_V_per_m2": -2.31, "asymmetry": 0.59, "isotope": "133Cs", "quadrupole_coupling_size_MHz": 0.192, "highest_NQR_line_MHz": 0.04}, "La": {"Vzz_1e21_V_per_m2": -2.25, "asymmetry": 0.48, "isotope": "139La", "quadrupole_coupling_size_MHz": 11.2, "highest_NQR_line_MHz": 2.34}, "I1": {"Vzz_1e21_V_per_m2": 8.49, "asymmetry": 0.75, "Vzz_axis": "at right angles to c (towards a neighbouring La)", "isotope": "127I", "quadrupole_coupling_size_MHz": 141, "highest_NQR_line_MHz": 38.9}, "I2": {"Vzz_1e21_V_per_m2": 7.26, "asymmetry": 0.73, "Vzz_axis": "at 17° to its shortest bond (to La)", "isotope": "127I", "quadrupole_coupling_size_MHz": 121, "highest_NQR_line_MHz": 33.4}}}, "ground_state": {"method": "r²SCAN+rVV10", "program": "dft", "energy_above_hull_meV_per_atom": 0, "magnetic_order": "none"}, "notes_on_the_results": {"notes": ["By Löwdin's projections, I1's p orbital along the axis of Vzz holds 1.72 electrons, and the two across it 1.82 each on average; I2's p orbital along the axis of Vzz holds 1.72 electrons, and the two across it 1.80 each on average. These counts move charge from anions to cations, so they compare only between sites with like neighbours, and to about 0.03 electron. In our tests an imbalance of under 0.2 electron followed the gradient poorly.", "The remaining notes are on the crystal's structure and ground state.", "The ground state's band edges weren't searched for again with spin–orbit coupling, so its gap with that may be too wide."]}, "run_times": {"this_property": ["r²SCAN+rVV10 single point with electric field gradients (20 atoms, 54 k-points): 18 s on 16 vCPUs (AMD EPYC).", "r²SCAN+rVV10 single point (20 atoms, 54 k-points): 29 s on 16 vCPUs (AMD EPYC).", "Together these used 13 vCPU-minutes."]}}